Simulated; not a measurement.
{"formula": "Ta6VOs", "space_group": "I4/mmm", "property": "plasma frequency and Fermi velocity", "method": {"name": "r²SCAN", "program": "The DFT code and BoltzTraP2 26.3.1", "known_error": "In our tests on 28 metals, its plasma frequencies missed the measured ones by 13% in the median and were mostly too high, most of all in the magnets Fe and FeSn, at 1.7 and 2.6 times the measured."}, "notes": ["BoltzTraP2 interpolated the bands from 338 irreducible k-points. The sums over the Fermi surface are at 300 K, without spin–orbit coupling. The plasma frequency is Drude's, unscreened. All electrons are taken to have one mean free path λ, which isn't calculated. Correlations that make electrons heavier are left out.", "These are the figures of the magnetic order that is given, and can change much with that order.", "The remaining notes are on the crystal's structure and ground state.", "r²SCAN can give a metal moments that are too large, or that the real one lacks, and can choose the wrong order."], "caution": "The crystal's structure or ground state is in some doubt; see the notes after the results.", "values": {"plasma_frequency_eV": 5.55, "rms_fermi_velocity_1e5_m_per_s": 5.14, "resistivity_times_mean_free_path_1e-16_ohm_m2": 8.76, "lowest_plasma_frequency_eV": 4.22, "highest_plasma_frequency_eV": 6.11, "resistivity_times_mean_free_path_along_best_axis_1e-16_ohm_m2": 7.21, "resistivity_times_mean_free_path_along_worst_axis_1e-16_ohm_m2": 15.3, "spin_polarisation_of_current_percent": 11}, "structure": {"cell": {"a": 4.552, "c": 13.05}, "sites": [["Ta", "4e", 0, 0, 0.2469], ["Ta", "8g", 0, 0.5, 0.1192], ["V", "2a", 0, 0, 0], ["Os", "2b", 0, 0, 0.5]], "relaxed_in": "r²SCAN", "starting_structure": "a calculated one from the Alexandria database"}, "ground_state": {"method": "r²SCAN", "program": "dft", "energy_above_hull_meV_per_atom": 19, "magnetic_order": "ferromagnetic", "kind_of_order_is_decided_in_this_method": false}, "notes_on_the_results": {"notes": ["The plasma frequency is 6.11 eV in the ab plane and 4.22 along c, with a root mean square of 5.55.", "The resistivity times λ is 7.21 × 10⁻¹⁶ Ω m² in the ab plane and 15.3 along c, with a harmonic mean of 8.76.", "The mean plasma frequency is 4.13 eV for the majority spin and 3.71 eV for the minority spin, which add in squares. In these sums the two spins have 0.30 and 0.46 states per eV and atom, with root-mean-square velocities of 6.10 and 4.41 × 10⁵ m/s. With one relaxation time, the current's spin polarisation is 11%, in favour of the majority spin.", "The remaining notes are on the crystal's structure and ground state.", "The magnetic order is undecided, since the lowest states are too close to rank with confidence."]}, "run_times": {"this_property": ["r²SCAN single point with band energies, 5 runs (8 atoms, 1,024 k-points, spin-polarised): from 18 s (bands at 65 k-points) to 61 s (bands at 320 k-points) on 16 vCPUs (Intel Xeon), summing to 2.7 min.", "BoltzTraP2, band interpolation and Boltzmann transport, 3 runs (8 atoms, 17 bands): from 14 s (338 irreducible k-points) to 16 s (153 irreducible k-points) on 4 vCPUs (AMD EPYC), summing to 45 s.", "Together these used 46 vCPU-minutes."]}}